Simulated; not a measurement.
{"formula": "CuFeCrTe4", "space_group": "P4_122", "property": "Bader charges", "method": {"name": "r²SCAN, with Bader's analysis of the density", "program": "our DFT code", "known_error": "In our tests on over 100 crystals, our DFT code's and VASP's mean charges of an element differed by 0.01 e in the median, and by about 0.3 e at most, in perchlorates, where our DFT code's match a calculation with all the electrons."}, "notes": ["Sites are numbered by element in the order of the structure's list, and are given only where an element's atoms differ by 0.05 e or more.", "A Bader charge is not an oxidation state: in a salt it's usually smaller, and in an alloy it also counts how the atoms share the space.", "Our own script averages the atoms' charges, and gives any maximum of the density on a bond between two like atoms of a non-metal or metalloid to those atoms.", "Electrons between the atoms, as in an electride, count as an atom's unless the density has a maximum there.", "The values leave out spin–orbit coupling.", "The remaining notes are on the crystal's structure and ground state.", "r²SCAN can give a metal moments that are too large, or that the real one lacks, and can choose the wrong order."], "caution": "The crystal's structure or ground state is in some doubt; see the notes after the results.", "structure": {"cell": {"a": 7.867, "c": 11.126}, "sites": [["Cu", "4c", 0.2454, 0.2454, 0.375], ["Fe", "4a", 0, 0.252, 0], ["Cr", "4b", 0.5, 0.2505, 0], ["Te", "8d", 0.0157, 0.2461, 0.7602], ["Te", "8d", 0.2474, 0.4872, 0.995]], "relaxed_in": "r²SCAN", "starting_structure": "a calculated one from the Open Quantum Materials Database"}, "values": {"mean_charges_e": {"Cu": 0.22, "Fe": 0.61, "Cr": 0.99, "Te": -0.46}, "charges_of_unlike_sites_e": {"Te1": -0.41, "Te2": -0.5}, "mean_basin_volumes_Å3": {"Cu": 16.9, "Fe": 12.6, "Cr": 12.1, "Te": 32.6}}, "ground_state": {"method": "r²SCAN", "program": "our DFT code", "energy_above_hull_meV_per_atom": 49, "magnetic_order": "ferrimagnetic", "kind_of_order_is_decided_in_this_method": false}, "notes_on_the_results": {"notes": ["The remaining notes are on the crystal's structure and ground state.", "The magnetic order is undecided, since the lowest states are too close to rank with confidence.", "In its magnetic order, a distortion strains the crystal by up to 0.2% and shifts atoms by up to 0.02 Å, which is averaged out in the structure that is given."]}, "run_times": {"this_property": ["Our DFT code, r²SCAN single point with Bader charges (28 atoms, 192 k-points, spin-polarised): 34 min on 16 vCPUs (Intel Xeon)."]}}